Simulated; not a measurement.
{"formula": "La2CoPt", "space_group": "Amm2", "property": "magnetic ground state among collinear orders", "method": {"name": "r²SCAN", "program": "dft", "known_error": "On metals of V to Ni other than oxides and halides in our tests, it told rightly whether a magnet has a net moment or is an antiferromagnet in 82 of 96, made strong magnets' net moments 14% too large on average, and gave moments to 13 of 22 that have no magnetic order. Its competing phases and elements may have used any of our builds. Put on one zero, their energies agreed within 0.13 meV per atom in nine of ten, but about one magnetic run in fifty ended in another state."}, "notes": ["The moments are spins alone, and a site's is that within a sphere whose radius is about 0.4 of its atom's shortest bond.", "A label such as La1 counts that element's sites, in the structure's order.", "The values with spin–orbit coupling rest on a further run, with no atom moved and the spins started along c. All the others leave it out.", "r²SCAN puts the magnetic metals Cr, Fe and Co too low in energy beside many of their compounds, so one that has been made can seem unstable, most of all where that element is among its competing phases.", "Plain r²SCAN's moments in the antiferromagnetic metals that we tested were about right where the measured ones are large, but 1 to 2 μB too high where those are about 2 μB or less. Plain r²SCAN also gives moments, small or large, to many metals that have no magnetic order."], "caution": "Some of these results are doubtful; see the notes after them.", "values": {"magnetic_order": "antiferromagnetic", "kind_of_order_is_decided_in_this_method": true, "net_moment_μB_per_formula_unit": 0.0, "site_moments_μB": {"La1": [0.06, -0.06], "Co": [1.38, -1.38]}, "with_spin_orbit": {"sizes_of_spin_moments_μB": {"Co": 1.38}}, "without_it_on_the_same_k_points": {"sizes_of_spin_moments_μB": {"Co": 1.39}}, "list_of_orders": [{"order": "the ground state's order (spins opposed in none of the Co–Co pairs at 3.96 Å, all at 4.59 Å and all at 5.71 Å)", "energy_meV_per_magnetic_atom": -25}, {"order": "spins opposed in none of the Co–Co pairs at 3.96 Å, none at 4.59 Å and all at 5.71 Å", "energy_meV_per_magnetic_atom": -8.6}, {"order": "spins opposed in none of the Co–Co pairs at 3.96 Å, all at 4.59 Å and none at 5.71 Å", "energy_meV_per_magnetic_atom": -0.9}, {"order": "parallel spins", "energy_meV_per_magnetic_atom": 0}, {"order": "spins opposed in all of the Co–Co pairs at 3.96 Å, none at 4.59 Å and half at 5.71 Å", "energy_meV_per_magnetic_atom": 59}]}, "structure": {"cell": {"a": 4.495, "b": 3.959, "c": 10.876}, "sites": [["La", "2a", 0, 0, 0], ["La", "2b", 0.5, 0, 0.2802], ["Co", "2a", 0, 0, 0.7265], ["Pt", "2b", 0.5, 0, 0.5662]], "relaxed_in": "r²SCAN", "starting_structure": "a calculated one from the Open Quantum Materials Database"}, "ground_state": {"method": "r²SCAN", "program": "dft", "energy_above_hull_meV_per_atom": 132}, "notes_on_the_results": {"notes": ["By their coarse meshes of k-points, the list's energies can be several meV off.", "Spins are parallel out to 3.96 Å, and opposed in all of the Co–Co pairs at 4.49 Å and in all at 5.79 Å. The spins form alternating (102) layers, 3.5 Å apart.", "This is the lowest state found from seven collinear starts. The list's distances and energies, per Co, are from rougher runs with fewer k-points, on the structure relaxed from parallel spins. With the two compared states relaxed and with the full k-points, this state lies 36 meV per Co below parallel spins. The list leaves out further states, from +93 up."]}}